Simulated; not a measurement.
{"formula": "MnRuP", "space_group": "Pm", "property": "altermagnetism and spin splitting", "method": {"name": "r²SCAN", "program": "dft", "known_error": "Its classing of a given order agreed with a second analysis for all 137 antiferromagnets in our tests, so it is as sure as the calculated order and structure."}, "notes": ["These values belong to the calculated collinear order, which may well not be the real one, and another order would have others.", "The remaining notes are on the crystal's structure and ground state.", "r²SCAN can give a metal moments that are too large, or that the real one lacks, and can choose the wrong order.", "r²SCAN's large moments on Mn made several metals' volumes over 5% too large in our tests."], "caution": "The crystal's structure or ground state is in some doubt; see the notes after the results.", "values": {"is_altermagnet": false, "largest_spin_moment_within_a_sphere_μB": 3.08}, "structure": {"cell": {"a": 5.997, "b": 3.521, "c": 6.057, "beta": 114.69}, "sites": [["Mn", "1a", 0, 0, 0], ["Mn", "1a", 0.2378, 0, 0.5279], ["Mn", "1a", 0.5046, 0, 0.2699], ["Ru", "1b", 0.3515, 0.5, 0.9181], ["Ru", "1b", 0.6326, 0.5, 0.6346], ["Ru", "1b", 0.8522, 0.5, 0.2844], ["P", "1a", 0.6012, 0, 0.9216], ["P", "1a", 0.9025, 0, 0.5929], ["P", "1b", 0.2358, 0.5, 0.2623]], "relaxed_in": "r²SCAN", "starting_structure": "a calculated one from the Open Quantum Materials Database"}, "ground_state": {"method": "r²SCAN", "program": "dft", "energy_above_hull_meV_per_atom": 250, "magnetic_order": "antiferromagnetic"}, "notes_on_the_results": {"notes": ["In the calculated order, spins are parallel out to 3.52 Å, and opposed in all of the Mn1–Mn2 pairs at 3.69 Å and in all of the Mn1–Mn3 pairs at 3.94 Å. An element's sites are numbered as they come in the structure. The real crystal's pattern can be another.", "It isn't an altermagnet, since a translation takes one spin's atoms to the other's, which makes the two spins' bands the same at every k-point. None of the orders that were searched is one.", "The remaining notes are on the crystal's structure and ground state.", "The crystal's relaxation began in space group P-62m with 9 atoms in the primitive cell, and didn't keep that symmetry.", "The crystal lies 250 meV per atom above another structure of this formula, one built by analogy with a form of MnFeP, in space group Pnma."]}}